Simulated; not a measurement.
{"material": "Pm-3m TmMg(100) on P-3m1 Ag₂F(10-10)", "family": "joints between two conductors", "design": {"substrate": "Ag2F", "film": "TmMg", "fit": 1}, "method": "Our DFT code. r²SCAN+rVV10 with PAW at 480 eV and a dipole correction, on two stoichiometric slabs that meet at one interface, in vacuum. Each slab is about 12 Å thick. The learned potential PET-MAD, with D3, thins the strained film, relaxes each slab's far face, and searches the placings of a few stored endings. It moves a magnetic metal, and some other magnets, only as a whole, and those thin as a usual metal does. For up to three pairs of endings, DFT then relaxes up to 6 Å on each side of the interface, with the rest of the film rigid, and the same atoms of each slab alone. The values are those of the pair with the highest work of separation less the cost of its two cuts, which is the potential's less what the bare slabs gain in DFT. The crystals were relaxed once beforehand in VASP's r²SCAN+rVV10, and PET-MAD ranked their faces.", "check_against_measurements": {"summary": "The works were compared with published values for 30 pairs. The 6 pairs of solid elements, whose values rest on estimated surface energies, were 0.27 J/m² off (root mean square), but the 24 of a metal on a carbide, nitride or boride, mostly measured as liquid drops and then raised by 28% (the median by which the solid metals' calculated surface energies exceed their liquids' measured surface tensions), were 1.3 J/m² too high on average, and their differences hardly beat predicting none (1.15 against 1.26 J/m²). The work functions of 41 faces, nearly all of elements, were 0.31 eV off, and 0.11 eV too low on average. Works between other compounds, and the distance, are unchecked. About a fifth of the library was added after this comparison: most of its magnets, ordered alloys and semimetals, every crystal of over 24 atoms, and those with Pr, Nd or a noble gas.", "properties": {"work of separation": {"bar": "missed, with an error in a change of 1.18 J/m², against a bar of 0.45 and 1.44 for predicting no change", "least_change_taken_as_resolved": "1.45 J/m²"}, "contact potential": {"bar": "missed, with an error in a change of 0.41 eV, against a bar of 0.30 and 0.82 for predicting no change", "least_change_taken_as_resolved": "0.45 eV"}}}, "known_limit": "Where our DFT code holds a lanthanide's 4f shell in the core, it uses pslibrary's PAW files with an added f projector. That projector was set by agreement with VASP, so a repeat in VASP isn't wholly independent.", "no_result": "In the learned potential PET-MAD the two crystals' atoms mix at once, so the search found no abrupt interface."}